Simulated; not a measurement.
{"formula": "Ba4Pt3O9", "space_group": "P1", "property": "electric field gradients and quadrupole couplings", "method": {"name": "r²SCAN", "program": "dft", "known_error": "In our tests on 74 crystals, 83 quadrupole couplings of various elements lay typically 10% from the measured ones, and within 25% four times in five, though small ones can be far off."}, "notes": ["The gradients are for atoms at rest. Vzz is the tensor's principal value of largest size. A coupling is the size of eQVzz/h, for the isotope's tabulated quadrupole moment Q (Stone, IAEA, INDC(NDS)-0833, 2021). A site's number counts its element's sites in the structure's order.", "Spin–orbit coupling is left out, which can move the gradients at and beside Pt. In our tests it moved some heavy elements' by next to nothing, and Bi's in Bi₂Se₃ by over half.", "The remaining notes are on the crystal's structure and ground state.", "In our tests on compounds of Rh, Ir, Pd, Pt or Au with oxygen or a halogen, the gap in r²SCAN was typically 30 to 50% narrower than HSE06's, which may itself be too wide."], "caution": "Some of these results are doubtful; see the notes after them.", "structure": {"cell": {"a": 8.625, "b": 10.062, "c": 10.114, "alpha": 119.44, "beta": 90.03, "gamma": 90.05}, "sites": [["Ba", "1a", 0, 0, 0], ["Ba", "1a", 0.0003, 0.3587, 0.705], ["Ba", "1a", 0.006, 0.7058, 0.3456], ["Ba", "1a", 0.2496, 0.6862, 0.6761], ["Ba", "1a", 0.2521, 0.0129, 0.3415], ["Ba", "1a", 0.2564, 0.3415, 0.0135], ["Ba", "1a", 0.5007, 0.0079, 0.0282], ["Ba", "1a", 0.5036, 0.6773, 0.3383], ["Ba", "1a", 0.5048, 0.3824, 0.6806], ["Ba", "1a", 0.7521, 0.0374, 0.3664], ["Ba", "1a", 0.7526, 0.6886, 0.6647], ["Ba", "1a", 0.7549, 0.3225, 0.0172], ["Pt", "1a", 0.0909, 0.6788, 0.003], ["Pt", "1a", 0.172, 0.0162, 0.6704], ["Pt", "1a", 0.3327, 0.3379, 0.3362], ["Pt", "1a", 0.4133, 0.6797, 0.0039], ["Pt", "1a", 0.5103, 0.0922, 0.7504], ["Pt", "1a", 0.6562, 0.34, 0.3395], ["Pt", "1a", 0.7518, 0.6815, 0.084], ["Pt", "1a", 0.8486, 0.0175, 0.6725], ["Pt", "1a", 0.9945, 0.4174, 0.4133], ["O", "1a", 0.0092, 0.8675, 0.6677], ["O", "1a", 0.0095, 0.0331, 0.53], ["O", "1a", 0.0118, 0.1699, 0.8375], ["O", "1a", 0.1759, 0.4795, 0.326], ["O", "1a", 0.1798, 0.3459, 0.4903], ["O", "1a", 0.2197, 0.1638, 0.1708], ["O", "1a", 0.2509, 0.8271, 0.0068], ["O", "1a", 0.2527, 0.5301, 0.8586], ["O", "1a", 0.2538, 0.6741, 0.1567], ["O", "1a", 0.2846, 0.8511, 0.4972], ["O", "1a", 0.3269, 0.0077, 0.8136], ["O", "1a", 0.327, 0.1707, 0.6794], ["O", "1a", 0.4942, 0.1979, 0.3554], ["O", "1a", 0.4948, 0.5036, 0.4872], ["O", "1a", 0.4963, 0.3361, 0.188], ["O", "1a", 0.5272, 0.69, 0.8354], ["O", "1a", 0.5644, 0.828, 0.1615], ["O", "1a", 0.5699, 0.5312, 0.0076], ["O", "1a", 0.6947, 0.0091, 0.8182], ["O", "1a", 0.6963, 0.178, 0.6872], ["O", "1a", 0.7307, 0.8528, 0.4996], ["O", "1a", 0.774, 0.1623, 0.1764], ["O", "1a", 0.8071, 0.3567, 0.5009], ["O", "1a", 0.8112, 0.4866, 0.3331], ["O", "1a", 0.9348, 0.5326, 0.0115], ["O", "1a", 0.9387, 0.8311, 0.155], ["O", "1a", 0.9765, 0.6792, 0.831]], "relaxed_in": "r²SCAN", "starting_structure": "a calculated one from the Materials Project"}, "values": {"sites": {"Ba1": {"Vzz_1e21_V_per_m2": -7.39, "asymmetry": 0.38, "isotope": "137Ba", "quadrupole_coupling_size_MHz": 42.2, "highest_NQR_line_MHz": 21.6}, "Ba2": {"Vzz_1e21_V_per_m2": 10.8, "asymmetry": 0.13, "isotope": "137Ba", "quadrupole_coupling_size_MHz": 61.5, "highest_NQR_line_MHz": 30.8}, "Ba3": {"Vzz_1e21_V_per_m2": -6.32, "asymmetry": 0.38, "isotope": "137Ba", "quadrupole_coupling_size_MHz": 36.0, "highest_NQR_line_MHz": 18.5}, "Ba4": {"Vzz_1e21_V_per_m2": 3.28, "asymmetry": 0.39, "isotope": "137Ba", "quadrupole_coupling_size_MHz": 18.7, "highest_NQR_line_MHz": 9.59}, "Ba5": {"Vzz_1e21_V_per_m2": -15.5, "asymmetry": 0.89, "isotope": "137Ba", "quadrupole_coupling_size_MHz": 88.3, "highest_NQR_line_MHz": 49.7}, "Ba6": {"Vzz_1e21_V_per_m2": 9.08, "asymmetry": 0.35, "isotope": "137Ba", "quadrupole_coupling_size_MHz": 51.8, "highest_NQR_line_MHz": 26.4}, "Ba7": {"Vzz_1e21_V_per_m2": -5.41, "asymmetry": 0.76, "isotope": "137Ba", "quadrupole_coupling_size_MHz": 30.9, "highest_NQR_line_MHz": 16.8}, "Ba8": {"Vzz_1e21_V_per_m2": -1.83, "asymmetry": 0.31, "isotope": "137Ba", "quadrupole_coupling_size_MHz": 10.4, "highest_NQR_line_MHz": 5.3}, "Ba9": {"Vzz_1e21_V_per_m2": 11.6, "asymmetry": 0.91, "isotope": "137Ba", "quadrupole_coupling_size_MHz": 66.5, "highest_NQR_line_MHz": 37.5}, "Ba10": {"Vzz_1e21_V_per_m2": 11.7, "asymmetry": 0.81, "isotope": "137Ba", "quadrupole_coupling_size_MHz": 67.0, "highest_NQR_line_MHz": 37.0}, "Ba11": {"Vzz_1e21_V_per_m2": -4.5, "asymmetry": 0.87, "isotope": "137Ba", "quadrupole_coupling_size_MHz": 25.7, "highest_NQR_line_MHz": 14.4}, "Ba12": {"Vzz_1e21_V_per_m2": 7.07, "asymmetry": 0.76, "isotope": "137Ba", "quadrupole_coupling_size_MHz": 40.3, "highest_NQR_line_MHz": 22.0}, "Pt1": {"Vzz_1e21_V_per_m2": null}, "Pt2": {"Vzz_1e21_V_per_m2": null}, "Pt3": {"Vzz_1e21_V_per_m2": null}, "Pt4": {"Vzz_1e21_V_per_m2": null}, "Pt5": {"Vzz_1e21_V_per_m2": null}, "Pt6": {"Vzz_1e21_V_per_m2": null}, "Pt7": {"Vzz_1e21_V_per_m2": null}, "Pt8": {"Vzz_1e21_V_per_m2": null}, "Pt9": {"Vzz_1e21_V_per_m2": null}, "O1": {"Vzz_1e21_V_per_m2": -12.4, "asymmetry": 0.24, "Vzz_axis": "at 90° to its shortest bond (to Pt)", "isotope": "17O", "quadrupole_coupling_size_MHz": 7.68, "highest_NQR_line_MHz": 2.28}, "O2": {"Vzz_1e21_V_per_m2": -11.7, "asymmetry": 0.12, "Vzz_axis": "at 90° to its shortest bond (to Pt)", "isotope": "17O", "quadrupole_coupling_size_MHz": 7.24, "highest_NQR_line_MHz": 2.16}, "O3": {"Vzz_1e21_V_per_m2": -10.1, "asymmetry": 0.23, "Vzz_axis": "at 88° to its shortest bond (to Pt)", "isotope": "17O", "quadrupole_coupling_size_MHz": 6.28, "highest_NQR_line_MHz": 1.86}, "O4": {"Vzz_1e21_V_per_m2": -12.2, "asymmetry": 0.58, "Vzz_axis": "at 89° to its shortest bond (to Pt)", "isotope": "17O", "quadrupole_coupling_size_MHz": 7.56, "highest_NQR_line_MHz": 2.14}, "O5": {"Vzz_1e21_V_per_m2": -11.7, "asymmetry": 0.54, "Vzz_axis": "at 88° to its shortest bond (to Pt)", "isotope": "17O", "quadrupole_coupling_size_MHz": 7.21, "highest_NQR_line_MHz": 2.06}, "O6": {"Vzz_1e21_V_per_m2": 15.0, "asymmetry": 0.13, "Vzz_axis": "towards a neighbouring Pt", "isotope": "17O", "quadrupole_coupling_size_MHz": 9.27, "highest_NQR_line_MHz": 2.77}, "O7": {"Vzz_1e21_V_per_m2": -12.2, "asymmetry": 0.24, "Vzz_axis": "at 90° to its shortest bond (to Pt)", "isotope": "17O", "quadrupole_coupling_size_MHz": 7.53, "highest_NQR_line_MHz": 2.23}, "O8": {"Vzz_1e21_V_per_m2": -12.1, "asymmetry": 0.22, "Vzz_axis": "at 89° to its shortest bond (to Pt)", "isotope": "17O", "quadrupole_coupling_size_MHz": 7.49, "highest_NQR_line_MHz": 2.23}, "O9": {"Vzz_1e21_V_per_m2": -10.6, "asymmetry": 0.4, "Vzz_axis": "at 90° to its shortest bond (to Pt)", "isotope": "17O", "quadrupole_coupling_size_MHz": 6.56, "highest_NQR_line_MHz": 1.91}, "O10": {"Vzz_1e21_V_per_m2": 15.2, "asymmetry": 0.11, "Vzz_axis": "towards a neighbouring Pt", "isotope": "17O", "quadrupole_coupling_size_MHz": 9.39, "highest_NQR_line_MHz": 2.81}, "O11": {"Vzz_1e21_V_per_m2": -12.4, "asymmetry": 0.57, "Vzz_axis": "at 88° to its shortest bond (to Pt)", "isotope": "17O", "quadrupole_coupling_size_MHz": 7.65, "highest_NQR_line_MHz": 2.17}, "O12": {"Vzz_1e21_V_per_m2": -11.6, "asymmetry": 0.52, "Vzz_axis": "at 88° to its shortest bond (to Pt)", "isotope": "17O", "quadrupole_coupling_size_MHz": 7.21, "highest_NQR_line_MHz": 2.06}, "O13": {"Vzz_1e21_V_per_m2": -11.6, "asymmetry": 0.1, "Vzz_axis": "at 89° to its shortest bond (to Pt)", "isotope": "17O", "quadrupole_coupling_size_MHz": 7.18, "highest_NQR_line_MHz": 2.15}, "O14": {"Vzz_1e21_V_per_m2": -10.9, "asymmetry": 0.34, "Vzz_axis": "at 89° to its shortest bond (to Pt)", "isotope": "17O", "quadrupole_coupling_size_MHz": 6.76, "highest_NQR_line_MHz": 1.99}, "O15": {"Vzz_1e21_V_per_m2": -12.1, "asymmetry": 0.2, "Vzz_axis": "at 89° to its shortest bond (to Pt)", "isotope": "17O", "quadrupole_coupling_size_MHz": 7.51, "highest_NQR_line_MHz": 2.24}, "O16": {"Vzz_1e21_V_per_m2": 14.2, "asymmetry": 0.04, "Vzz_axis": "towards a neighbouring Pt", "isotope": "17O", "quadrupole_coupling_size_MHz": 8.79, "highest_NQR_line_MHz": 2.64}, "O17": {"Vzz_1e21_V_per_m2": -12.0, "asymmetry": 0.46, "Vzz_axis": "at 86° to its shortest bond (to Pt)", "isotope": "17O", "quadrupole_coupling_size_MHz": 7.43, "highest_NQR_line_MHz": 2.15}, "O18": {"Vzz_1e21_V_per_m2": -12.1, "asymmetry": 0.48, "Vzz_axis": "at 88° to its shortest bond (to Pt)", "isotope": "17O", "quadrupole_coupling_size_MHz": 7.47, "highest_NQR_line_MHz": 2.15}, "O19": {"Vzz_1e21_V_per_m2": -12.6, "asymmetry": 0.53, "Vzz_axis": "at 88° to its shortest bond (to Pt)", "isotope": "17O", "quadrupole_coupling_size_MHz": 7.8, "highest_NQR_line_MHz": 2.23}, "O20": {"Vzz_1e21_V_per_m2": -11.6, "asymmetry": 0.48, "Vzz_axis": "at 87° to its shortest bond (to Pt)", "isotope": "17O", "quadrupole_coupling_size_MHz": 7.16, "highest_NQR_line_MHz": 2.06}, "O21": {"Vzz_1e21_V_per_m2": 15.7, "asymmetry": 0.06, "Vzz_axis": "towards a neighbouring Pt", "isotope": "17O", "quadrupole_coupling_size_MHz": 9.7, "highest_NQR_line_MHz": 2.91}, "O22": {"Vzz_1e21_V_per_m2": 14.9, "asymmetry": 0.06, "Vzz_axis": "towards a neighbouring Pt", "isotope": "17O", "quadrupole_coupling_size_MHz": 9.22, "highest_NQR_line_MHz": 2.76}, "O23": {"Vzz_1e21_V_per_m2": -11.6, "asymmetry": 0.51, "Vzz_axis": "at 87° to its shortest bond (to Pt)", "isotope": "17O", "quadrupole_coupling_size_MHz": 7.19, "highest_NQR_line_MHz": 2.06}, "O24": {"Vzz_1e21_V_per_m2": -12.6, "asymmetry": 0.57, "Vzz_axis": "at 88° to its shortest bond (to Pt)", "isotope": "17O", "quadrupole_coupling_size_MHz": 7.81, "highest_NQR_line_MHz": 2.22}, "O25": {"Vzz_1e21_V_per_m2": -11.7, "asymmetry": 0.49, "Vzz_axis": "at 87° to its shortest bond (to Pt)", "isotope": "17O", "quadrupole_coupling_size_MHz": 7.23, "highest_NQR_line_MHz": 2.08}, "O26": {"Vzz_1e21_V_per_m2": -12.1, "asymmetry": 0.46, "Vzz_axis": "at 88° to its shortest bond (to Pt)", "isotope": "17O", "quadrupole_coupling_size_MHz": 7.51, "highest_NQR_line_MHz": 2.17}, "O27": {"Vzz_1e21_V_per_m2": 14.6, "asymmetry": 0.07, "Vzz_axis": "towards a neighbouring Pt", "isotope": "17O", "quadrupole_coupling_size_MHz": 9.05, "highest_NQR_line_MHz": 2.71}}}, "ground_state": {"method": "r²SCAN", "program": "dft", "energy_above_hull_meV_per_atom": 0, "magnetic_order": "none"}, "notes_on_the_results": {"notes": ["In 10²¹ V/m², Vzz comes out as −8.55 (asymmetry 0.70) at Pt1, −5.8 (asymmetry 0.41) at Pt2, −6.91 (asymmetry 0.42) at Pt3, −10.2 (asymmetry 0.43) at Pt4, +10.6 (asymmetry 0.53) at Pt5, −7.65 (asymmetry 0.42) at Pt6, +12.0 (asymmetry 0.80) at Pt7, −5.7 (asymmetry 0.57) at Pt8 and +12.1 (asymmetry 0.69) at Pt9. That isn't given as a value, since it's what is left of large parts that cancel, on which our codes have disagreed.", "By Löwdin's projections, O10's p orbital along the axis of Vzz holds 1.39 electrons, and the two across it 1.77 each on average; O21's p orbital along the axis of Vzz holds 1.39 electrons, and the two across it 1.78 each on average; O6's p orbital along the axis of Vzz holds 1.39 electrons, and the two across it 1.77 each on average. These counts move charge from anions to cations, so they compare only between sites with like neighbours, and to about 0.03 electron. In our tests such counts followed large changes of a gradient, but not always those of about 10%.", "Where the asymmetry is near 1, Vzz's sign and axis say little."]}, "run_times": {"this_property": ["r²SCAN single point with electric field gradients (48 atoms, 64 k-points): 87 s on 16 vCPUs (AMD EPYC).", "r²SCAN single point (48 atoms, 64 k-points): 2.4 min on 16 vCPUs (AMD EPYC).", "Together these used 61 vCPU-minutes."]}}